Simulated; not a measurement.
{"formula": "HfPdSn", "space_group": "F-43m", "property": "relaxed structure and ground state", "method": {"name": "SCAN", "program": "VASP 6.6.1", "in_general": "The crystal is relaxed with density functional theory in VASP, a plane-wave PAW code, using SCAN, a meta-GGA functional, with spin. DFT starts from a learned potential's guess (PET-MAD or PET-OMat) where that lies near the starting structure, and from the starting structure too where the guess goes far. A few collinear magnetic orders are tried wherever a moment survives, and the relaxation keeps the starting symmetry unless such an order lowers it. All this is at 0 K, for perfectly ordered crystals, without zero-point energy, spin–orbit coupling, a Hubbard U or long-range dispersion forces. VASP gives the energies, forces and stresses, and our own optimiser moves the atoms and the cell, with the stress corrected for the finite cutoff."}, "values": {"volume_Å3_per_atom": 20.63, "density_g_per_cm3": 10.83, "formation_energy_eV_per_atom": -0.874, "band_gap_eV": 0.6, "least_direct_gap_eV": 1.6, "magnetic_order": "none"}, "structure": {"cell": {"a": 6.279}, "sites": [["Hf", "4a", 0, 0, 0], ["Pd", "4c", 0.25, 0.25, 0.25], ["Sn", "4b", 0.5, 0.5, 0.5]], "relaxed_in": "SCAN", "starting_structure": "a measured one from the Crystallography Open Database", "before_relaxation": {"space_group": "F-43m", "cell": {"a": 6.299}, "sites": [["Hf", "4a", 0, 0, 0], ["Pd", "4c", 0.25, 0.25, 0.25], ["Sn", "4b", 0.5, 0.5, 0.5]]}}, "measured": ["Measured at an unlisted temperature: a = 6.299 Å (Marazza et al., Journal of the Less-Common Metals 39, 341, 1975; COD 1527754). The relaxed volume is 0.9% smaller."], "notes_on_the_results": {"notes": ["Relaxed HfPdSn: space group F-43m, 3 atoms in the primitive cell, 20.63 Å³ per atom, 10.83 g/cm³", "Neighbours: Hf has 4 Pd at 2.72 Å and 6 Sn at 3.14 Å. Pd has 4 Sn at 2.72 Å and 4 Hf at 2.72 Å. Sn has 4 Pd at 2.72 Å and 6 Hf at 3.14 Å.", "Formation energy: −0.874 eV per atom, from hcp Hf (space group P6_3/mmc), fcc Pd (space group Fm-3m, ferromagnetic in SCAN, unlike the real metal) and grey Sn (space group Fd-3m).", "Magnetism: no moments survive from a start with parallel spins.", "Band gap (SCAN): 0.60 eV, indirect, from Γ to X. The least direct gap is 1.60 eV, at X."]}, "run_times": {"this_calculation": ["VASP, SCAN single point, 3 runs (3 atoms): from 42 s (7×7×7 k-mesh) to 59 s (8×8×8 k-mesh) on 4 vCPUs (Intel Xeon), summing to 2.5 min.", "The learned potential PET-OMat, finite-difference Hessian to precondition DFT's relaxation (3 atoms): 8 s on 4 vCPUs (AMD EPYC).", "VASP, SCAN relaxation (3 atoms, 6×6×6 k-mesh, 3 steps): 94 s on 4 vCPUs (Intel Xeon).", "VASP, SCAN single point with band energies (3 atoms, 7×7×7 k-mesh, bands at 96 k-points): 2.9 min on 4 vCPUs (AMD EPYC).", "Together these used 28 vCPU-minutes."]}}